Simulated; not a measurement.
{"formula": "Sc3HfSb4", "space_group": "Cmmm", "property": "relaxed structure and formation energy", "method": {"name": "r²SCAN+rVV10", "program": "dft"}, "notes": ["A learned potential took the relaxation's first steps, and DFT finished it. No distortion of lower symmetry was looked for, except any that an order of spins or orbitals brings, so the crystal may be unstable against one.", "The values with spin–orbit coupling rest on a further run, with no atom moved. All the others leave it out.", "The hull is built from a list of measured and predicted phases of these elements, in the same method. Most of those were relaxed by a learned potential and then loosely by DFT, which in a few left the potential's cell as it was.", "In our tests the cohesive energies of 22 transition metals missed by 0.4 eV per atom on average, and a compound carries its elements' errors in proportion.", "The states at the Fermi level are averaged over about 0.1 eV.", "A label such as Sc1 counts that element's sites, in the structure's order.", "The formation energy is relative to hcp Sc (ferromagnetic in r²SCAN+rVV10, unlike the real metal; the moments lower that metal by about 40 meV per Sc atom), hcp Hf and rhombohedral Sb.", "Our list of phases has no other structure of this formula, so none was compared."], "values": {"formation_energy_eV_per_atom": -0.987, "energy_above_hull_meV_per_atom": 24, "cohesive_energy_eV_per_atom": 4.8, "band_gap_eV": 0.0, "states_at_fermi_level_per_eV_per_atom": 0.28, "unenhanced_sommerfeld_coefficient_mJ_per_K2_per_mol_of_atoms": 0.67, "density_g_per_cm3": 6.71, "volume_Å3_per_atom": 24.77, "magnetic_order": "none", "formation_energy_with_spin_orbit_eV_per_atom": -0.987, "band_gap_with_spin_orbit_eV": 0.0, "states_at_fermi_level_with_spin_orbit_per_eV_per_atom": 0.29, "dimensions_of_bonding": 3, "is_polar": false, "nearest_neighbours_Å": {"Hf–Sb": 2.9, "Sc–Sb": 2.91}, "neighbours": {"Sc1": "6 Sb at 2.92 Å [octahedron]", "Sc2": "6 Sb (2 at 2.91 and 4 at 2.92 Å) [octahedron]", "Hf": "6 Sb (2 at 2.90 and 4 at 2.91 Å) [octahedron]", "Sb1": "2 Hf at 2.91 Å and 4 Sc (2 at 2.91 and 2 at 2.92 Å)", "Sb2": "1 Hf at 2.90 Å and 5 Sc at 2.92 Å"}, "lowest_mixture_of_other_formulas": [{"formula": "ScSb", "space_group": "Fm-3m", "share_of_atoms": 0.75, "formation_energy_eV_per_atom": -1.13, "structure_is_from": "the Materials Project"}, {"formula": "HfSb", "space_group": "Cmcm", "share_of_atoms": 0.25, "formation_energy_eV_per_atom": -0.651, "structure_is_from": "the Materials Project"}], "energy_above_that_mixture_meV_per_atom": 24}, "structure": {"cell": {"a": 8.258, "b": 11.655, "c": 4.117}, "sites": [["Sc", "2a", 0, 0, 0], ["Sc", "4f", 0.25, 0.25, 0.5], ["Hf", "2b", 0.5, 0, 0], ["Sb", "4h", 0.2516, 0, 0.5], ["Sb", "4i", 0, 0.2509, 0]], "relaxed_in": "r²SCAN+rVV10", "before_relaxation": {"source": "a calculated one from the Alexandria database", "space_group": "Cmmm", "cell": {"a": 8.293, "b": 11.706, "c": 4.146}, "sites": [["Sc", "2a", 0, 0, 0], ["Sc", "4f", 0.25, 0.25, 0.5], ["Hf", "2b", 0.5, 0, 0], ["Sb", "4h", 0.2512, 0, 0.5], ["Sb", "4i", 0, 0.2507, 0]]}}, "notes_on_the_results": {"notes": ["No lower state came from starting with parallel or opposed spins."], "on_the_method": {"known_error": "On compounds with a large volume per atom in our tests, it missed measured formation enthalpies by 0.06 eV per atom and volumes by 1.7% on average. Its competing phases and elements may have used any of our builds. Put on one zero, their energies agreed within 0.13 meV per atom in nine of ten, but about one magnetic run in fifty ended in another state."}}, "run_times": {"relaxation_and_ground_state": ["The learned potential PET-MAD, first guess at the structure, which DFT may not use (8 atoms): 13 s on 4 vCPUs (AMD EPYC).", "r²SCAN+rVV10 single point, 8 runs (8 atoms): from 12 s (180 k-points, light settings) to 23 s (432 k-points) on 4 vCPUs (AMD EPYC), summing to 2.2 min.", "r²SCAN+rVV10 single point, 4 runs (16 atoms, spin-polarised, light settings): from 11 s (90 k-points) to 23 s (160 k-points) on 16 vCPUs (AMD EPYC), summing to 62 s.", "r²SCAN+rVV10 relaxation, 2 runs (8 atoms): 13 s (432 k-points, 4 steps) and 17 s (224 k-points, 5 steps) on 16 vCPUs (AMD EPYC).", "r²SCAN+rVV10 single point with band energies (8 atoms, 240 k-points, bands at 185 k-points): 11 s on 16 vCPUs (AMD EPYC).", "r²SCAN+rVV10 single point with density of states (8 atoms, 96 k-points, 768-point k-mesh for the density of states): 10 s on 16 vCPUs (AMD EPYC).", "r²SCAN+rVV10+SOC single point with density of states (8 atoms, 96 k-points, 768-point k-mesh for the density of states): 20 s on 16 vCPUs (AMD EPYC).", "Together these used 45 vCPU-minutes."]}}